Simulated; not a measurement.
{"formula": "Ca2Cu3Ge2", "space_group": "C2/m", "property": "plasma frequency and Fermi velocity", "method": {"name": "r²SCAN", "program": "The DFT code and BoltzTraP2 26.3.1", "known_error": "In our tests on 28 metals, its plasma frequencies missed the measured ones by 13% in the median and were mostly too high, most of all in the magnets Fe and FeSn, at 1.7 and 2.6 times the measured."}, "notes": ["BoltzTraP2 interpolated the bands from 1214 irreducible k-points. The sums over the Fermi surface are at 300 K, without spin–orbit coupling. The plasma frequency is Drude's, unscreened. All electrons are taken to have one mean free path λ, which isn't calculated. Correlations that make electrons heavier are left out."], "structure": {"cell": {"a": 10.433, "b": 4.145, "c": 6.487, "beta": 115.48}, "sites": [["Ca", "4i", 0.3519, 0, 0.2423], ["Cu", "2a", 0, 0, 0], ["Cu", "4i", 0.099, 0, 0.418], ["Ge", "4i", 0.3606, 0, 0.7633]], "relaxed_in": "r²SCAN", "starting_structure": "a calculated one from the Alexandria database"}, "values": {"plasma_frequency_eV": 4.26, "rms_fermi_velocity_1e5_m_per_s": 6.58, "resistivity_times_mean_free_path_1e-16_ohm_m2": 19.4, "lowest_plasma_frequency_eV": 2.85, "highest_plasma_frequency_eV": 5.21, "resistivity_times_mean_free_path_along_best_axis_1e-16_ohm_m2": 14.1, "resistivity_times_mean_free_path_along_worst_axis_1e-16_ohm_m2": 39.5}, "ground_state": {"method": "r²SCAN", "program": "dft", "energy_above_hull_meV_per_atom": 107, "magnetic_order": "none"}, "notes_on_the_results": {"notes": ["The plasma frequency is 5.21 eV along b, 4.39 at 10° from [101] and 2.85 at 19° from [10−1], with a root mean square of 4.26. On their own k-mesh, these sums have 0.29 states per eV and atom at the Fermi level.", "The resistivity times λ is 14.1 × 10⁻¹⁶ Ω m² along b, 17.0 at 8° from [101] and 39.5 at 20° from c, with a harmonic mean of 19.4."]}, "run_times": {"this_property": ["r²SCAN single point with band energies, 5 runs (7 atoms, 384 k-points): from 10 s (bands at 164 k-points) to 15 s (bands at 1,214 k-points) on 16 vCPUs (AMD EPYC), summing to 66 s.", "BoltzTraP2, band interpolation and Boltzmann transport, 3 runs (7 atoms): from 6 s (4 bands, 164 irreducible k-points) to 11 s (5 bands, 1,214 irreducible k-points) on 4 vCPUs (AMD EPYC), summing to 25 s.", "Together these used 19 vCPU-minutes."]}}